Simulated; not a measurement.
{"material": "amorphous Ti₀.₇Si₀.₃O₂ on 4H-SiC", "family": "amorphous insulators on GaN and silicon carbide", "design": {"channel": "4H-SiC", "host": "Ti", "guest": "Si", "share": 0.3, "nitrogen": 0}, "what": "one cell of amorphous Ti₀.₇Si₀.₃O₂", "formula": "Ti25O72Si11", "method": "Quenched from the melt with the learned potential PET-MAD, which also gave the vibrations, and relaxed with its cell in r²SCAN (our DFT code). The gap with vibrations is from one snapshot, so its difference from the gap at rest is noisy. A gap is at Γ. It passes over one filled level for every 20 anions, and up to as many empty ones that are spread over fewer than ten atoms. The number of empty levels that are passed over is 1 in r²SCAN, 1 in HSE06, and in dielectric-dependent PBE0 1 at rest and 4 in the snapshot. So those four gaps may not all end on the same level. With 1 empty level passed over in each, and the same filled ones, the gaps would be 3.51, 4.72, 6.02 and 5.64 eV. Our DFT code is version 0.2.0, and VASP is version 6.6.1, in our patched build r10. PET-MAD gives forces in two ways, as the gradient of its energy and by a quicker direct prediction, which needn't agree with it. This cell was quenched with the gradient, and the glasses in the method's own check against measurements with the direct forces. The optical permittivity is from r²SCAN in VASP.", "check_against_measurements": {"summary": "Barriers for holes were compared with 18 photoemission values from three groups, mostly of simple oxides on GaN. A change of insulator within one group's values was 0.63 eV off, against 1.03 eV for predicting no change, but among the metal oxides alone it was hardly better than predicting no change. Barriers for electrons failed the same check (1.6 eV off, no better than no change), and oxynitrides, the interface's own dipole and the other properties are unchecked.", "properties": {"barrier for holes": {"bar": "missed, with an error in a change of 0.63 eV, where 0.5 was allowed and predicting no change gives 1.03", "least_change_taken_as_resolved": "0.65 eV"}}, "failed": {"barrier for electrons": "an error in a change of 1.63 eV, against a bar of 0.50 and 1.60 for predicting no change"}}, "known_limit": "Against 12 measured cases on GaN and SiC, ten of this method's conduction edges were within about 0.8 eV, as often high as low. MgO's was about 3 eV too low, and that of an oxide of Al and Ti 1.5 eV too high. So a change in the barrier for electrons between insulators was no better than predicting none.", "caveats": ["By our own rule, a cell is partly crystallised if its cations' strongest Bragg peak is over half a perfect crystal's. Glassy ones have 0.15 to 0.4 of it, and some lie between.", "The hybrid's gaps of these glasses can miss those of real films by about 2 eV either way. Silica's is 9.9 eV against a measured 8.9 (Afanas'ev and Stesmans, 2000), and MgO's barriers on GaN are 2.3 eV for holes and 0.1 for electrons, against a measured 1.2 and 2.8 (Supardan and colleagues, 2019)."], "quench_ps": 13.8, "partly_crystallised": false, "density_g_cm3": 2.531, "optical_permittivity_zz": 3.286, "gap_ev": {"r2scan": 3.508, "hse06": 4.72, "dielectric_dependent_pbe0": 6.022, "dielectric_dependent_pbe0_with_vibrations": 5.824}, "cations": {"Si": {"anions_around": 4.0, "median_bond_angstrom": 1.623}, "Ti": {"anions_around": 4.72, "median_bond_angstrom": 1.856}}, "largest_force_left_ev_angstrom": 0.035, "structure_from_learned_potential": {"lattice_angstrom": [[12.052, 0.0, 0.0], [0.0, 12.052, 0.0], [0.0, 0.0, 12.052]], "sites_fractional": [["Si", 0.3338, 0.0614, 0.0423], ["O", 0.329, 0.6264, 0.8266], ["O", 0.4661, 0.8553, 0.9445], ["Si", 0.9087, 0.1559, 0.5062], ["O", 0.5764, 0.2963, 0.4095], ["O", 0.0567, 0.7218, 0.3766], ["O", 0.0898, 0.8671, 0.0771], ["Ti", 0.6549, 0.6791, 0.1749], ["O", 0.8632, 0.9533, 0.0567], ["O", 0.9019, 0.7997, 0.9067], ["O", 0.472, 0.5072, 0.3898], ["O", 0.2998, 0.3855, 0.2801], ["O", 0.6045, 0.4944, 0.5612], ["O", 0.28, 0.4143, 0.8501], ["Ti", 0.5283, 0.1822, 0.3163], ["Si", 0.2571, 0.7269, 0.7719], ["Ti", 0.0963, 0.5773, 0.3818], ["O", 0.486, 0.3404, 0.6569], ["Si", 0.2989, 0.5316, 0.9171], ["Ti", 0.0287, 0.3897, 0.5982], ["O", 0.8875, 0.1599, 0.9686], ["Si", 0.8653, 0.4899, 0.7996], ["Ti", 0.1547, 0.9779, 0.1629], ["O", 0.7243, 0.2914, 0.0501], ["O", 0.4326, 0.0421, 0.758], ["O", 0.1663, 0.0446, 0.6906], ["O", 0.2903, 0.7327, 0.0742], ["Ti", 0.0259, 0.5264, 0.9768], ["O", 0.0186, 0.6702, 0.0541], ["O", 0.5882, 0.1607, 0.6015], ["O", 0.673, 0.7094, 0.5368], ["O", 0.6853, 0.0769, 0.9997], ["Ti", 0.2562, 0.2533, 0.2265], ["Ti", 0.4152, 0.8175, 0.0776], ["O", 0.0321, 0.0564, 0.1935], ["Ti", 0.9066, 0.8084, 0.0548], ["O", 0.3214, 0.3105, 0.4967], ["O", 0.1702, 0.2132, 0.854], ["O", 0.6259, 0.5632, 0.0868], ["Ti", 0.5771, 0.6146, 0.4587], ["Si", 0.8833, 0.8817, 0.8006], ["O", 0.3397, 0.2229, 0.7287], ["Si", 0.8121, 0.0472, 0.9706], ["Ti", 0.6007, 0.3264, 0.5547], ["Ti", 0.0468, 0.3674, 0.1847], ["Ti", 0.6858, 0.8233, 0.6297], ["O", 0.0006, 0.9182, 0.7457], ["Ti", 0.1534, 0.7365, 0.0111], ["O", 0.7041, 0.346, 0.6658], ["O", 0.17, 0.3369, 0.1148], ["Ti", 0.2591, 0.1056, 0.791], ["Ti", 0.4988, 0.1856, 0.7361], ["Ti", 0.6434, 0.4745, 0.7154], ["O", 0.057, 0.4942, 0.2673], ["Ti", 0.3277, 0.3586, 0.6318], ["O", 0.8275, 0.3887, 0.8778], ["O", 0.3327, 0.501, 0.5789], ["O", 0.9353, 0.2544, 0.1974], ["O", 0.0526, 0.4996, 0.5025], ["O", 0.449, 0.1212, 0.0327], ["O", 0.6413, 0.6414, 0.3206], ["O", 0.8187, 0.99, 0.8471], ["O", 0.9536, 0.4279, 0.0726], ["O", 0.1644, 0.7639, 0.8629], ["O", 0.0665, 0.4037, 0.8868], ["O", 0.9615, 0.0806, 0.6036], ["O", 0.5204, 0.3371, 0.0362], ["O", 0.2484, 0.5782, 0.4039], ["O", 0.1594, 0.3558, 0.6854], ["O", 0.181, 0.5692, 0.9753], ["Ti", 0.8551, 0.3041, 0.0047], ["O", 0.337, 0.8312, 0.7464], ["O", 0.5733, 0.8342, 0.7296], ["O", 0.2815, 0.0292, 0.9218], ["O", 0.5884, 0.0705, 0.4025], ["O", 0.5673, 0.4798, 0.8448], ["O", 0.5966, 0.1792, 0.1897], ["O", 0.9365, 0.5782, 0.8717], ["O", 0.5661, 0.2085, 0.8554], ["O", 0.3784, 0.1807, 0.2814], ["O", 0.4556, 0.688, 0.521], ["O", 0.2666, 0.7902, 0.4617], ["O", 0.2342, 0.1188, 0.117], ["O", 0.7625, 0.5578, 0.746], ["O", 0.9392, 0.4456, 0.696], ["O", 0.6839, 0.9578, 0.562], ["Si", 0.0521, 0.9889, 0.6444], ["Ti", 0.5387, 0.4735, 0.995], ["O", 0.3337, 0.9451, 0.1163], ["O", 0.3965, 0.5268, 0.0057], ["O", 0.1763, 0.9277, 0.2985], ["O", 0.5343, 0.7711, 0.1547], ["Ti", 0.3112, 0.6613, 0.5327], ["O", 0.2164, 0.6844, 0.6521], ["Ti", 0.589, 0.1934, 0.0343], ["Si", 0.1661, 0.3432, 0.8258], ["Ti", 0.4589, 0.8973, 0.7989], ["Si", 0.6589, 0.0793, 0.5157], ["O", 0.0784, 0.915, 0.536], ["O", 0.8141, 0.8171, 0.7065], ["O", 0.1153, 0.2376, 0.2964], ["O", 0.7749, 0.1496, 0.5043], ["Si", 0.0022, 0.1617, 0.2692], ["O", 0.9548, 0.2807, 0.5267], ["O", 0.7911, 0.7412, 0.1245], ["Ti", 0.139, 0.8437, 0.4192], ["Ti", 0.3446, 0.4473, 0.4106], ["O", 0.9495, 0.1175, 0.3834]]}, "structure_after_r2scan": {"lattice_angstrom": [[12.005, -0.026, 0.007], [-0.026, 12.168, 0.063], [0.007, 0.063, 11.936]], "sites_fractional": [["Si", 0.3323, 0.0581, 0.0444], ["O", 0.3328, 0.6316, 0.8273], ["O", 0.4553, 0.8527, 0.9448], ["Si", 0.909, 0.1567, 0.5023], ["O", 0.5824, 0.2969, 0.4076], ["O", 0.0569, 0.7212, 0.3773], ["O", 0.084, 0.8638, 0.0801], ["Ti", 0.6543, 0.677, 0.1763], ["O", 0.8593, 0.9514, 0.0594], ["O", 0.9023, 0.8006, 0.9096], ["O", 0.4747, 0.5079, 0.3876], ["O", 0.2986, 0.3851, 0.2774], ["O", 0.6076, 0.4922, 0.5619], ["O", 0.2848, 0.4187, 0.8471], ["Ti", 0.5306, 0.1832, 0.3167], ["Si", 0.2565, 0.728, 0.7709], ["Ti", 0.0979, 0.5783, 0.3767], ["O", 0.4885, 0.3409, 0.656], ["Si", 0.302, 0.5342, 0.9161], ["Ti", 0.0311, 0.3881, 0.5957], ["O", 0.8866, 0.1577, 0.9714], ["Si", 0.8687, 0.4877, 0.7982], ["Ti", 0.15, 0.977, 0.1617], ["O", 0.7215, 0.2936, 0.0469], ["O", 0.4298, 0.0454, 0.7618], ["O", 0.1633, 0.0511, 0.6905], ["O", 0.2859, 0.7297, 0.0835], ["Ti", 0.0277, 0.5269, 0.9732], ["O", 0.0183, 0.6669, 0.0544], ["O", 0.589, 0.1619, 0.6038], ["O", 0.6699, 0.7112, 0.5426], ["O", 0.6832, 0.0775, 0.0005], ["Ti", 0.2596, 0.2543, 0.2215], ["Ti", 0.4102, 0.8142, 0.082], ["O", 0.0286, 0.0592, 0.1856], ["Ti", 0.9066, 0.8095, 0.0587], ["O", 0.3274, 0.3117, 0.4918], ["O", 0.176, 0.2178, 0.859], ["O", 0.6264, 0.5583, 0.0935], ["Ti", 0.5787, 0.6151, 0.4624], ["Si", 0.8818, 0.8831, 0.8033], ["O", 0.3399, 0.2238, 0.7257], ["Si", 0.8101, 0.0461, 0.9727], ["Ti", 0.6047, 0.3285, 0.5531], ["Ti", 0.0509, 0.3682, 0.1806], ["Ti", 0.6837, 0.8271, 0.6322], ["O", 0.999, 0.9214, 0.7482], ["Ti", 0.151, 0.7351, 0.0129], ["O", 0.7067, 0.3448, 0.6689], ["O", 0.1731, 0.3381, 0.1079], ["Ti", 0.2576, 0.1084, 0.7928], ["Ti", 0.4973, 0.1867, 0.7366], ["Ti", 0.6433, 0.4693, 0.7201], ["O", 0.0636, 0.4955, 0.2602], ["Ti", 0.3296, 0.3586, 0.628], ["O", 0.836, 0.3861, 0.8783], ["O", 0.33, 0.4997, 0.5747], ["O", 0.9337, 0.2561, 0.1886], ["O", 0.0595, 0.4962, 0.4982], ["O", 0.4488, 0.116, 0.0348], ["O", 0.6451, 0.6428, 0.325], ["O", 0.816, 0.9898, 0.8485], ["O", 0.9556, 0.428, 0.0698], ["O", 0.1644, 0.7641, 0.8635], ["O", 0.0702, 0.4064, 0.8834], ["O", 0.9596, 0.0776, 0.5984], ["O", 0.5125, 0.3329, 0.0495], ["O", 0.25, 0.5808, 0.3973], ["O", 0.1619, 0.3544, 0.6835], ["O", 0.1832, 0.5701, 0.9741], ["Ti", 0.8566, 0.3004, 0.0085], ["O", 0.3326, 0.8345, 0.741], ["O", 0.5701, 0.8393, 0.7322], ["O", 0.2771, 0.0283, 0.9234], ["O", 0.5858, 0.0712, 0.4051], ["O", 0.5689, 0.4697, 0.8524], ["O", 0.6018, 0.1758, 0.1911], ["O", 0.9411, 0.5793, 0.8643], ["O", 0.5622, 0.2132, 0.8585], ["O", 0.3805, 0.1829, 0.28], ["O", 0.4546, 0.6848, 0.5237], ["O", 0.2681, 0.7896, 0.4576], ["O", 0.2336, 0.117, 0.1188], ["O", 0.7615, 0.5533, 0.7491], ["O", 0.9387, 0.4454, 0.6902], ["O", 0.6868, 0.962, 0.5648], ["Si", 0.0512, 0.9904, 0.6449], ["Ti", 0.5385, 0.4669, 0.0036], ["O", 0.3292, 0.9421, 0.1187], ["O", 0.3985, 0.5264, 0.0072], ["O", 0.1693, 0.9318, 0.3007], ["O", 0.5323, 0.7669, 0.1553], ["Ti", 0.3094, 0.6605, 0.5306], ["O", 0.2149, 0.6816, 0.652], ["Ti", 0.587, 0.1932, 0.0346], ["Si", 0.1709, 0.346, 0.8252], ["Ti", 0.4528, 0.8996, 0.7992], ["Si", 0.6593, 0.0822, 0.5174], ["O", 0.0814, 0.9122, 0.541], ["O", 0.8113, 0.8177, 0.7104], ["O", 0.1142, 0.2382, 0.2891], ["O", 0.7743, 0.1541, 0.5022], ["Si", 0.0003, 0.1635, 0.2614], ["O", 0.9588, 0.2789, 0.5241], ["O", 0.7909, 0.7389, 0.1281], ["Ti", 0.1378, 0.8423, 0.4211], ["Ti", 0.3455, 0.4504, 0.4061], ["O", 0.9471, 0.1206, 0.3773]]}, "run_times": ["r²SCAN and HSE06 on the channel's crystal in our DFT code (8 atoms): 8 s on 16 vCPUs (Intel Xeon).", "melt and quench of the insulator on the channel with PET-MAD, 10 runs (279 atoms): 758 to 2,045 s each on 16 vCPUs (AMD EPYC, Intel Xeon).", "r²SCAN relaxation of the stack in our DFT code, 10 runs (375 atoms): 203 to 342 s each on 16 vCPUs (AMD EPYC, Intel Xeon).", "melt, quench and vibrations of the glass with PET-MAD, on its energy's gradient, 6 runs (108 atoms): 2,874 to 3,163 s each on 4 vCPUs (Intel Xeon).", "r²SCAN relaxation of the glass in our DFT code, 6 runs (108 atoms): 190 to 304 s each on 16 vCPUs (AMD EPYC).", "levels of the glass in our DFT code, once with HSE06 and twice with dielectric-dependent PBE0, 6 runs (108 atoms): 334 to 1,108 s each on 16 vCPUs (AMD EPYC, Intel Xeon)."]}